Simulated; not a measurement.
{"formula": "Ag3Au3Sn2", "space_group": "C2/m", "property": "relaxed structure and formation energy", "method": {"name": "r²SCAN", "program": "dft", "known_error": "On alloys and other crystals with few anions or none in our tests, it missed measured formation enthalpies by 0.05 eV per atom and volumes by 1.5% on average. Its competing phases and elements may have used any of our builds. Put on one zero, their energies agreed within 0.13 meV per atom in nine of ten, but about one magnetic run in fifty ended in another state."}, "notes": ["A learned potential took the relaxation's first steps, and DFT finished it. No distortion of lower symmetry was looked for, except any that an order of spins or orbitals brings, so the crystal may be unstable against one.", "The values with spin–orbit coupling rest on a further run, with no atom moved. All the others leave it out.", "The hull is built from a list of measured and predicted phases of these elements, in the same method. Most of those were relaxed by a learned potential and then loosely by DFT, which in a few left the potential's cell as it was.", "In our tests the cohesive energies of 22 transition metals missed by 0.4 eV per atom on average, and a compound carries its elements' errors in proportion.", "The states at the Fermi level are averaged over about 0.1 eV.", "A label such as Ag1 counts that element's sites, in the structure's order.", "The crystal's structure is within 0.1 Å of space group Immm.", "The formation energy is relative to fcc Ag, fcc Au and grey Sn.", "Our list of phases has no other structure of this formula, so none was compared.", "r²SCAN puts grey tin, the reference for Sn, about 0.1 eV per atom too far below white tin, the metal (against the real difference in Mehl et al., arXiv:2010.07168). So a metal's formation energy can be about 0.1 eV too high for each Sn atom, as our fit to measured intermetallics also finds, with a wide scatter. That changes its energy above the hull only where elemental Sn is a competing phase."], "values": {"formation_energy_eV_per_atom": 0.003, "energy_above_hull_meV_per_atom": 98, "cohesive_energy_eV_per_atom": 3.17, "band_gap_eV": 0.0, "states_at_fermi_level_per_eV_per_atom": 0.29, "unenhanced_sommerfeld_coefficient_mJ_per_K2_per_mol_of_atoms": 0.69, "density_g_per_cm3": 12.41, "volume_Å3_per_atom": 19.26, "magnetic_order": "none", "formation_energy_with_spin_orbit_eV_per_atom": 0.006, "band_gap_with_spin_orbit_eV": 0.0, "states_at_fermi_level_with_spin_orbit_per_eV_per_atom": 0.3, "dimensions_of_bonding": 3, "is_polar": false, "nearest_neighbours_Å": {"Ag–Ag": 2.75, "Au–Sn": 2.86, "Au–Au": 2.89}, "neighbours": {"Ag1": "4 Ag (2 at 2.92 and 2 at 2.93 Å), 2 Sn at 2.93 Å and 4 Au at 2.96 Å", "Ag2": "3 Ag (1 at 2.75, 1 at 2.92 and 1 at 2.93 Å), 3 Au (2 at 2.92 and 1 at 2.97 Å) and 4 Sn (2 at 2.98 and 2 at 3.01 Å)", "Au1": "2 Sn at 2.86 Å, 4 Ag at 2.92 Å and 4 Au (2 at 2.95 and 2 at 2.96 Å)", "Au2": "3 Au (1 at 2.89, 1 at 2.95 and 1 at 2.96 Å), 4 Sn (1 at 2.93, 1 at 2.95 and 2 at 2.98 Å) and 3 Ag (2 at 2.96 and 1 at 2.97 Å)", "Sn": "5 Au at 2.86 to 2.98 Å and 5 Ag (1 at 2.93, 2 at 2.98 and 2 at 3.01 Å)"}, "shortest_distances_of_other_pairs_Å": {"Sn–Sn": 3.63}, "lowest_mixture_of_other_formulas": [{"formula": "Ag3Au", "space_group": "Pm-3m", "share_of_atoms": 0.5, "formation_energy_eV_per_atom": -0.059, "structure_is_from": "the Materials Project"}, {"formula": "AuSn", "space_group": "P6_3/mmc", "share_of_atoms": 0.5, "formation_energy_eV_per_atom": -0.13, "structure_is_from": "the Materials Project"}], "energy_above_that_mixture_meV_per_atom": 98}, "structure": {"cell": {"a": 12.66, "b": 5.158, "c": 5.162, "beta": 113.91}, "sites": [["Ag", "2a", 0, 0, 0], ["Ag", "4i", 0.1188, 0, 0.617], ["Au", "2d", 0, 0.5, 0.5], ["Au", "4i", 0.3753, 0, 0.8745], ["Sn", "4i", 0.2531, 0, 0.2509]], "relaxed_in": "r²SCAN", "before_relaxation": {"source": "a calculated one from the Alexandria database", "space_group": "C2/m", "cell": {"a": 12.752, "b": 5.212, "c": 5.211, "beta": 113.37}, "sites": [["Ag", "2a", 0, 0, 0], ["Ag", "4i", 0.1196, 0, 0.6166], ["Au", "2d", 0, 0.5, 0.5], ["Au", "4i", 0.3754, 0, 0.8721], ["Sn", "4i", 0.252, 0, 0.2466]]}}, "notes_on_the_results": {"notes": ["No lower state came from starting with parallel spins."]}, "run_times": {"relaxation_and_ground_state": ["The learned potential PET-MAD, first guess at the structure, which DFT may not use (8 atoms): 18 s on 4 vCPUs (AMD EPYC).", "r²SCAN single point, 4 runs (8 atoms): from 9 s (200 k-points, light settings) to 20 s (200 k-points, spin-polarised, light settings) on 4 vCPUs (AMD EPYC), summing to 62 s.", "r²SCAN relaxation, 2 runs (8 atoms): 13 s (245 k-points, 7 steps) and 19 s (576 k-points, 6 steps) on 16 vCPUs (AMD EPYC).", "r²SCAN single point with band energies (8 atoms, 288 k-points, bands at 468 k-points): 15 s on 16 vCPUs (AMD EPYC).", "r²SCAN single point with density of states (8 atoms, 128 k-points, 1,024-point k-mesh for the density of states): 13 s on 16 vCPUs (AMD EPYC).", "r²SCAN+SOC single point with density of states (8 atoms, 128 k-points, 1,024-point k-mesh for the density of states): 33 s on 16 vCPUs (AMD EPYC).", "Together these used 30 vCPU-minutes."]}}